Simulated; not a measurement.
{"formula": "Nb3Al2N", "space_group": "P4_132", "property": "orbital make-up of the electronic states", "method": {"name": "r²SCAN, with Löwdin's projections of the states", "program": "our DFT code", "known_error": "In our tests on 61 crystals, our DFT code and VASP agreed within 0.05 eV on a centre and 1 point on a share nine times in ten, but another choice of orbitals often changes a share by 10 to 60% of itself, and typically moves a centre by 0.1 eV, or by 0.3 for an early metal's d and 0.7 for a metal's p."}, "notes": ["Our DFT code projects the states on free atoms' orbitals, made orthogonal by Löwdin's method, and our own script averages over energy, so counts and shares are approximate.", "A shell's centre is the mean energy of the middle 80% of its filled states, over all its element's atoms, and its marks are the means around their 10% and 90% points. Its count includes its share of the bonds, so a formally empty shell has one too.", "What a shell has below the lowest energy that is counted, as in the 2s bands of N, O and F, is left out, so its count can be short.", "Energies are from the Fermi level, and states are counted down to −12 eV. A shell may have gaps between its marks, so its centre is a mean and needn't be a level. Weight in a distant band can pull a mark far out, and the centre too.", "Densities of states are of both spins, and are converged to about 5%, except beside narrow peaks and in dips. Those at the Fermi level are averaged over about 0.1 eV, so beside a steep edge they take in its tail.", "The rest of the states lies in shells that aren't named, such as most elements' outer s, or in no orbital, as between the atoms. Most metals' empty p shells aren't projected on, so their neighbours' counts and shares take in part of that weight."], "structure": {"cell": {"a": 7.036}, "sites": [["Nb", "12d", 0.125, 0.2051, 0.4551], ["Al", "8c", 0.0716, 0.0716, 0.0716], ["N", "4a", 0.375, 0.375, 0.375]], "relaxed_in": "r²SCAN", "starting_structure": "a calculated one from the Materials Project"}, "values": {"filled_shells": {"Nb 4d": {"electrons_per_atom": 4.1, "centre_eV": -2.77, "lower_mark_eV": -6.3, "upper_mark_eV": -0.7}, "Al 3p": {"electrons_per_atom": 2.2, "centre_eV": -3.51, "lower_mark_eV": -7.0, "upper_mark_eV": -1.4}, "N 2p": {"electrons_per_atom": 4.0, "centre_eV": -5.62, "lower_mark_eV": -7.0, "upper_mark_eV": -3.4}}, "states_at_the_fermi_level_per_eV_per_atom": 0.33, "mean_states_per_eV_per_atom_in_ranges_from_the_fermi_level": {"−1.5 to 0 eV": 0.41, "−0.3 to 0 eV": 0.54, "0 to 0.3 eV": 0.25, "0 to 1.5 eV": 0.55}, "shares_at_the_fermi_level_percent": {"Nb 4d": 80, "Al 3p": 9, "N 2p": 3, "the rest": 7}, "states_at_the_fermi_level_per_eV_per_atom_of_its_element": {"Nb 4d": 0.53, "Al 3p": 0.091, "N 2p": 0.058}}, "ground_state": {"method": "r²SCAN", "program": "our DFT code", "energy_above_hull_meV_per_atom": 0, "magnetic_order": "none"}, "notes_on_the_results": {"notes": ["Within 1.5 eV of the Fermi level the density of states, per eV and atom and averaged over about 0.1 eV, is highest (0.83) at the upper end of that range. Within 1.5 eV of the Fermi level it is lowest (0.16) at −0.40 eV."]}, "run_times": {"this_property": ["Our DFT code, r²SCAN single point with density of states (24 atoms, 5×5×5 k-mesh, 10×10×10 k-mesh for the density of states): 51 s on 16 vCPUs (AMD EPYC)."]}}